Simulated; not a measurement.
{"formula": "PtTe2Se2", "space_group": "C2/m", "property": "Bader charges", "method": {"name": "r²SCAN+rVV10, with Bader's analysis of the density", "program": "our DFT code", "known_error": "In our tests on over 100 crystals, our DFT code's and VASP's mean charges of an element differed by 0.01 e in the median, and by about 0.3 e at most, in perchlorates, where our DFT code's match a calculation with all the electrons."}, "notes": ["A Bader charge is not an oxidation state: in a salt it's usually smaller, and in an alloy it also counts how the atoms share the space.", "Our own script averages the atoms' charges, and gives any maximum of the density on a bond between two like atoms of a non-metal or metalloid to those atoms.", "Electrons between the atoms, as in an electride, count as an atom's unless the density has a maximum there.", "The values leave out spin–orbit coupling."], "structure": {"cell": {"a": 10.241, "b": 4.052, "c": 6.678, "beta": 94.61}, "sites": [["Pt", "2a", 0, 0, 0], ["Te", "4i", 0.3948, 0, 0.7749], ["Se", "4i", 0.1496, 0, 0.7183]], "relaxed_in": "r²SCAN+rVV10", "starting_structure": "a calculated one from the Alexandria database"}, "values": {"mean_charges_e": {"Pt": -0.25, "Te": 0.46, "Se": -0.34}, "mean_basin_volumes_Å3": {"Pt": 20.6, "Te": 28.9, "Se": 29.8}}, "ground_state": {"method": "r²SCAN+rVV10", "program": "our DFT code", "energy_above_hull_meV_per_atom": 105, "magnetic_order": "none"}, "run_times": {"this_property": ["Our DFT code, r²SCAN+rVV10 single point with Bader charges (5 atoms, 750 k-points): 12 s on 16 vCPUs (AMD EPYC)."]}}